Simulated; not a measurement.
{"material": "amorphous In₈₇Sn₁₃ oxide", "family": "amorphous oxide semiconductors", "design": {"base": "In", "second": "Sn", "second_percent": 13, "third": null, "third_percent": 0, "fourth": null, "fourth_percent": 0}, "nominal_atomic_percent": {"In": 33.92, "O": 61.01, "Sn": 5.07}, "method": "One cell of this glass, which learned potentials quenched from the melt and DFT then relaxed. One cell's values scatter about the glass's. Springs kept the hot anions from pairing. So fast a quench leaves more disorder than a real glass has, and the composition may really crystallise or unmix. VASP then calculated the cells in r²SCAN+rVV10 at one k-point, without spin. A cell counts as relaxed if no force is over 0.15 eV/Å. A learned potential proposes how the ions follow a strain or a field, and directions in which it slides are pinned. That can leave one cell's modulus a fifth too high. The moduli are Voigt's averages, an upper bound. Neighbours are counted within 1.32 times the cation's usual distance to its three nearest anions, and their means are over the cations. The mean bond length averages each kind of bond's median. The formation energy is from the elements' crystals and molecules, whose runs had their own cutoff and k-meshes, with no correction. The electrons' responses are plain r²SCAN's. The spectrum is of independent electrons on a finer mesh, with the empty bands raised by HSE06's shift. Tauc's line is fitted where α is 30,000 to 200,000 per cm, and no gap is given where it ends well below the cells' lowest transitions. The index is at 633 nm, from ε∞ in a finite field, with that spectrum's dispersion.", "check_against_measurements": {"summary": "Against measurements on dense films and bulk glasses of oxides and oxynitrides, this method's mean error, and its root-mean-square error in a change, were: density 1% low and 5% (45 cases); Young's modulus 18% low and 21% (29 cases); index 1% high and 3% (34 cases); dielectric constant κ 3% low and 37% (76 cases); Tauc gap 13% low and 23% (31 cases, and 1 with no value). Over amorphous materials of all sorts, they were 1% high and 2% for 50 bond lengths, and 1% high and 13% for 53 coordination numbers. No formation energy or thermal conductivity was compared.", "properties": {"density": {"bar": "met", "least_change_taken_as_resolved": "12%"}, "Young's modulus": {"bar": "missed, with an error in a change of 21% (23% among films), against a bar of 11% and 64% for predicting no change", "least_change_taken_as_resolved": "26%"}, "refractive index": {"bar": "missed, with an error in a change of 4.1% among films, against a bar of 3.5% and 19% for predicting no change", "least_change_taken_as_resolved": "7%"}, "dielectric constant κ": {"bar": "missed, with an error in a change of 37% (45% among films), against a bar of 15% and 90% for predicting no change", "least_change_taken_as_resolved": "57%"}, "mean bond length": {"bar": "missed, with an error in a change of 2.7% among films, against a bar of 2% and 22% for predicting no change", "least_change_taken_as_resolved": "4%"}, "mean coordination number": {"bar": "missed, with an error in a change of 13% (15% among films), against a bar of 10% and 69% for predicting no change", "least_change_taken_as_resolved": "17%"}}}, "atoms_in_the_cell": {"In": 34, "O": 61, "Sn": 5}, "density_g_per_cm3": 6.875, "youngs_modulus_gpa": 128.313, "mean_coordination": 5.795, "mean_bond_length_angstrom": 2.165, "formation_energy_ev_per_atom": -1.796, "bulk_modulus_gpa": 123.523, "shear_modulus_gpa": 48.352, "failures": [], "structure_from_the_learned_potential": {"cubic_cell_side_angstrom": 10.985, "positions_angstrom": {"In": [[7.73, 0.718, 10.065], [9.208, 1.536, 5.395], [2.93, 7.176, 7.744], [6.47, 2.376, 3.547], [4.72, 0.3, 0.554], [10.965, 6.861, 8.671], [5.426, 5.103, 7.756], [10.912, 3.541, 10.806], [9.233, 7.875, 3.706], [9.253, 1.228, 2.233], [5.111, 9.906, 7.019], [3.801, 0.311, 3.665], [5.907, 3.413, 10.408], [3.591, 4.165, 5.199], [0.903, 9.911, 3.252], [0.9, 6.699, 5.01], [6.846, 9.958, 4.538], [3.157, 5.133, 10.375], [10.647, 0.967, 8.565], [0.972, 9.821, 6.4], [6.075, 5.692, 2.23], [7.001, 9.181, 1.179], [2.228, 9.973, 9.46], [8.579, 6.438, 6.416], [8.806, 6.149, 10.97], [3.845, 7.465, 4.69], [8.411, 9.429, 7.465], [0.562, 4.068, 7.522], [1.622, 1.276, 0.599], [3.657, 3.492, 2.114], [1.075, 2.037, 4.56], [0.745, 6.919, 1.56], [2.986, 2.03, 8.252], [9.941, 9.357, 10.962]], "O": [[3.191, 0.913, 10.226], [2.287, 8.067, 5.952], [6.132, 10.121, 10.39], [10.749, 6.286, 3.304], [4.726, 1.673, 2.212], [8.491, 5.884, 4.46], [4.97, 9.892, 2.169], [7.468, 4.992, 7.406], [1.818, 5.619, 8.676], [9.847, 2.732, 7.245], [10.837, 5.859, 6.614], [2.33, 8.284, 2.951], [6.951, 2.309, 8.504], [7.507, 8.698, 3.045], [2.547, 5.685, 4.293], [1.139, 8.549, 8.255], [3.583, 9.162, 10.865], [2.307, 0.096, 2.131], [2.65, 6.59, 0.817], [0.526, 10.737, 10.467], [2.007, 3.042, 6.422], [4.86, 9.337, 5.049], [8.054, 5.899, 1.944], [10.068, 10.954, 6.659], [7.48, 2.69, 5.52], [1.049, 2.669, 9.147], [10.898, 2.112, 1.337], [10.771, 7.341, 10.692], [4.604, 0.846, 7.631], [4.237, 3.718, 9.142], [10.945, 8.648, 4.827], [7.866, 0.649, 3.754], [5.605, 7.557, 0.571], [4.272, 6.149, 6.372], [10.35, 5.02, 1.148], [4.881, 4.638, 0.792], [4.521, 6.476, 9.165], [2.2, 3.539, 0.58], [9.112, 10.467, 9.141], [4.91, 3.443, 6.577], [4.881, 7.117, 3.004], [8.19, 3.1, 2.479], [2.017, 0.009, 4.884], [6.36, 1.662, 0.25], [8.213, 8.121, 10.838], [3.815, 9.009, 8.345], [7.54, 4.649, 10.107], [9.138, 7.551, 8.061], [5.336, 1.065, 4.832], [10.605, 0.649, 3.809], [8.13, 8.453, 5.599], [10.359, 3.32, 4.381], [7.037, 10.897, 6.583], [2.832, 2.693, 3.824], [9.329, 2.243, 9.875], [10.561, 8.778, 2.018], [8.548, 10.785, 0.89], [5.232, 4.175, 3.522], [1.629, 0.299, 7.86], [6.42, 8.555, 8.035], [10.102, 4.858, 9.198]], "Sn": [[5.31, 8.332, 9.697], [9.396, 4.649, 3.08], [8.513, 3.652, 8.555], [6.086, 1.812, 6.652], [3.846, 8.149, 1.603]]}}, "structure_relaxed_by_dft": {"cubic_cell_side_angstrom": 10.975, "positions_angstrom": {"In": [[7.725, 0.717, 10.053], [9.188, 1.529, 5.389], [2.933, 7.17, 7.739], [6.455, 2.371, 3.538], [4.725, 0.309, 0.557], [10.954, 6.862, 8.663], [5.43, 5.1, 7.76], [10.913, 3.541, 10.8], [9.222, 7.855, 3.699], [9.237, 1.227, 2.224], [5.106, 9.904, 7.007], [3.797, 0.292, 3.666], [5.891, 3.4, 10.416], [3.599, 4.157, 5.195], [0.886, 9.902, 3.253], [0.909, 6.694, 5.005], [6.842, 9.938, 4.515], [3.15, 5.129, 10.368], [10.64, 0.967, 8.558], [0.972, 9.812, 6.394], [6.08, 5.683, 2.233], [7.002, 9.166, 1.168], [2.231, 9.971, 9.452], [8.575, 6.431, 6.407], [8.795, 6.138, 10.948], [3.848, 7.453, 4.686], [8.408, 9.425, 7.449], [0.561, 4.064, 7.514], [1.625, 1.27, 0.609], [3.642, 3.501, 2.123], [1.073, 2.026, 4.577], [0.743, 6.912, 1.56], [2.988, 2.028, 8.253], [9.937, 9.348, 10.941]], "O": [[3.194, 0.917, 10.22], [2.296, 8.063, 5.948], [6.128, 10.122, 10.365], [10.748, 6.267, 3.308], [4.701, 1.677, 2.209], [8.473, 5.866, 4.458], [4.972, 9.885, 2.172], [7.468, 4.987, 7.401], [1.815, 5.612, 8.671], [9.837, 2.733, 7.238], [10.831, 5.856, 6.61], [2.32, 8.272, 2.947], [6.947, 2.295, 8.5], [7.503, 8.678, 3.031], [2.555, 5.676, 4.281], [1.139, 8.547, 8.249], [3.581, 9.16, 10.858], [2.297, 0.081, 2.137], [2.647, 6.588, 0.812], [0.528, 10.735, 10.459], [2.012, 3.038, 6.421], [4.847, 9.343, 5.029], [8.056, 5.903, 1.938], [10.062, 10.943, 6.648], [7.47, 2.687, 5.508], [1.052, 2.674, 9.14], [10.883, 2.102, 1.333], [10.777, 7.345, 10.681], [4.606, 0.845, 7.645], [4.229, 3.712, 9.143], [10.936, 8.638, 4.824], [7.838, 0.643, 3.73], [5.606, 7.549, 0.563], [4.281, 6.147, 6.368], [10.345, 5.012, 1.149], [4.869, 4.639, 0.797], [4.516, 6.472, 9.162], [2.187, 3.537, 0.584], [9.111, 10.456, 9.129], [4.908, 3.445, 6.586], [4.885, 7.112, 3.001], [8.182, 3.103, 2.475], [2.013, 0.008, 4.886], [6.378, 1.663, 0.28], [8.208, 8.109, 10.812], [3.815, 9.006, 8.337], [7.515, 4.644, 10.096], [9.126, 7.547, 8.053], [5.304, 1.092, 4.837], [10.585, 0.647, 3.807], [8.125, 8.445, 5.581], [10.344, 3.308, 4.376], [7.037, 10.892, 6.564], [2.81, 2.703, 3.822], [9.322, 2.242, 9.874], [10.541, 8.767, 2.016], [8.543, 10.766, 0.883], [5.229, 4.174, 3.528], [1.633, 0.303, 7.852], [6.422, 8.544, 8.018], [10.083, 4.866, 9.198]], "Sn": [[5.314, 8.329, 9.68], [9.393, 4.641, 3.078], [8.503, 3.647, 8.554], [6.077, 1.813, 6.646], [3.844, 8.142, 1.6]]}}, "run_times": ["melt and quench on the learned potential PET-MAD-S 1.6 (with VASP's single points, to correct its pressure), 6 runs (100 atoms): 2,883 to 8,519 s each on 16 vCPUs (AMD EPYC, Intel Xeon).", "r²SCAN+rVV10 relaxation in VASP, 6 runs (100 atoms): 576 to 4,510 s each on 16 vCPUs (AMD EPYC, Intel Xeon).", "r²SCAN response to a field in VASP, 4 runs (100 atoms): 2,446 to 3,758 s each on 16 vCPUs (AMD EPYC).", "r²SCAN+rVV10 force constants in VASP, 4 runs (100 atoms): 875 to 1,712 s each on 16 vCPUs (AMD EPYC, Intel Xeon).", "r²SCAN+rVV10 elastic constants in VASP, 6 runs (100 atoms): 1,309 to 2,454 s each on 16 vCPUs (AMD EPYC).", "HSE06 levels in VASP, 4 runs (100 atoms): 217 to 352 s each on 16 vCPUs (AMD EPYC, Intel Xeon).", "r²SCAN optical spectrum in VASP, 4 runs (100 atoms): 1,948 to 2,210 s each on 16 vCPUs (AMD EPYC)."]}